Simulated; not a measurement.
{"formula": "TaZn5", "space_group": "Cmmm", "property": "plasma frequency and Fermi velocity", "method": {"name": "r²SCAN", "program": "The DFT code and BoltzTraP2 26.3.1", "known_error": "In our tests on 28 metals, its plasma frequencies missed the measured ones by 13% in the median and were mostly too high, most of all in the magnets Fe and FeSn, at 1.7 and 2.6 times the measured."}, "notes": ["BoltzTraP2 interpolated the bands from 375 irreducible k-points. The sums over the Fermi surface are at 300 K, without spin–orbit coupling. The plasma frequency is Drude's, unscreened. All electrons are taken to have one mean free path λ, which isn't calculated. Correlations that make electrons heavier are left out."], "structure": {"cell": {"a": 3.884, "b": 11.272, "c": 3.99}, "sites": [["Ta", "2a", 0, 0, 0], ["Zn", "2c", 0.5, 0, 0.5], ["Zn", "4i", 0, 0.3232, 0], ["Zn", "4j", 0, 0.1628, 0.5]], "relaxed_in": "r²SCAN", "starting_structure": "a calculated one from the Alexandria database"}, "values": {"plasma_frequency_eV": 4.94, "rms_fermi_velocity_1e5_m_per_s": 6.64, "resistivity_times_mean_free_path_1e-16_ohm_m2": 15.2, "lowest_plasma_frequency_eV": 4.35, "highest_plasma_frequency_eV": 5.88, "resistivity_times_mean_free_path_along_best_axis_1e-16_ohm_m2": 10.9, "resistivity_times_mean_free_path_along_worst_axis_1e-16_ohm_m2": 20.1}, "ground_state": {"method": "r²SCAN", "program": "dft", "energy_above_hull_meV_per_atom": 60, "magnetic_order": "none"}, "notes_on_the_results": {"notes": ["The plasma frequency is 5.88 eV along c, 4.43 along b and 4.35 along a, with a root mean square of 4.94. On their own k-mesh, these sums have 0.31 states per eV and atom at the Fermi level.", "The resistivity times λ is 10.9 × 10⁻¹⁶ Ω m² along c, 17.7 along b and 20.1 along a, with a harmonic mean of 15.2."]}, "run_times": {"this_property": ["r²SCAN single point with band energies, 2 runs (6 atoms, 480 k-points): 12 s (bands at 149 k-points) and 19 s (bands at 320 k-points) on 4 vCPUs (AMD EPYC).", "r²SCAN single point with band energies (6 atoms, 480 k-points, bands at 375 k-points): 6 s on 16 vCPUs (AMD EPYC).", "BoltzTraP2, band interpolation and Boltzmann transport, 2 runs (6 atoms, 4 bands): 19 s (375 irreducible k-points) and 20 s (149 irreducible k-points) on 4 vCPUs (Intel Xeon).", "Together these used 6.3 vCPU-minutes."]}}